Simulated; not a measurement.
{"formula": "Y4N2Te3", "space_group": "P2_1/c", "property": "surface energy and band edges", "of": {"face": "(1 0 0)", "termination": "Te, with Te at 0.55 Å and Y at 0.91 Å beneath it as cut"}, "method": {"name": "r²SCAN+rVV10 on a slab, with HSE06 for the band edges that are marked so", "program": "dft", "known_error": "In our tests on ten faces, ionisation energies were on average 0.4 eV off in HSE06 and 0.8 in r²SCAN, and up to 1.1 and 1.7 too low (MgO), and seven faces' affinities 0.3 and 0.4 eV off on average, and up to 0.9 and 1.2; the surface energy is untested."}, "notes": ["The band edges are the crystal's own, and leave out the face's states in the gap.", "The cut breaks 13.1 Y–Te (3.09 to 3.45 Å) bonds per nm², for the two new faces together.", "The slab is bare and stoichiometric. A learned potential (PET-OMat) chose its cut and starting positions, from which r²SCAN+rVV10 relaxed it, with its middle held. A reconstruction may have been missed.", "The values leave out spin–orbit coupling.", "The remaining notes are on the crystal's structure and ground state.", "The gap in r²SCAN+rVV10 is typically 20 to 30% too narrow, by our tests."], "structure": {"cell": {"a": 7.21, "b": 11.697, "c": 13.016, "beta": 122.13}, "sites": [["Y", "4e", 0.0608, 0.1586, 0.3876], ["Y", "4e", 0.1348, 0.105, 0.1653], ["Y", "4e", 0.2263, 0.6389, 0.8595], ["Y", "4e", 0.2952, 0.0834, 0.814], ["N", "4e", 0.0195, 0.0122, 0.2698], ["N", "4e", 0.0853, 0.2392, 0.7457], ["Te", "4e", 0.2218, 0.6519, 0.6018], ["Te", "4e", 0.3539, 0.5182, 0.103], ["Te", "4e", 0.4445, 0.1632, 0.0716]], "relaxed_in": "r²SCAN+rVV10", "starting_structure": "a guess, made by putting other elements into another crystal's structure, and relaxing or resizing it with learned potentials", "slab": {"atoms": 108, "thickness_A": 18.3, "surface_cell": {"a": 11.7, "b": 13.02, "gamma": 90.0}}}, "values": {"surface_energy_J_per_m2": 0.68, "ionisation_energy_eV": 5.14, "electron_affinity_eV": 3.27, "ionisation_energy_hse06_eV": 5.34, "electron_affinity_hse06_eV": 3.03, "gap_at_face_eV": 1.71, "filled_surface_states_above_valence_top_eV": 0.16, "tensile_surface_stress_averaged_over_directions_N_per_m": 1.1, "outer_atoms_move_out_from_slab_middle_A": {"Te": -0.11}}, "ground_state": {"method": "r²SCAN+rVV10", "program": "dft", "energy_above_hull_meV_per_atom": 1, "magnetic_order": "none"}, "run_times": {"this_property": ["The learned potential PET-OMat, first guess at the structure, which DFT may not use (36 atoms): 10 s on 4 vCPUs (AMD EPYC).", "The learned potential PET-OMat, screening and relaxations of candidate slabs, 4 runs: from 88 s (at most 128 atoms, 1 face) to 9.6 min (at most 128 atoms, 12 faces) on 16 vCPUs, summing to 17 min.", "r²SCAN+rVV10 relaxation in a fixed cell, 6 runs (cell with vacuum): from 18 s (36 atoms, 6 k-points, 6 steps) to 3.0 min (108 atoms, 4 k-points, 7 steps) on 16 vCPUs, summing to 9.6 min.", "r²SCAN+rVV10 single point, 11 runs: from 7 s (36 atoms, 4 k-points, cell with vacuum) to 82 s (72 atoms, 6 k-points, cell with vacuum) on 16 vCPUs, summing to 4.8 min.", "r²SCAN+rVV10 single point with band energies, 5 runs: from 7 s (36 atoms, 12 k-points, bands at 1 k-point) to 6.5 min (108 atoms, 4 k-points, bands at 12 k-points, cell with vacuum) on 16 vCPUs, summing to 14 min.", "HSE06 single point with band energies (36 atoms, 6 k-points, bands at 3 k-points): 63 s on 32 vCPUs (Intel Xeon).", "HSE06 single point, 2 runs (cell with vacuum): 50 s (36 atoms, 4 k-points) and 4.3 min (72 atoms, 2 k-points) on 16 vCPUs.", "Together these used 14 vCPU-hours.", "These runs were for 3 cuts of its faces together."]}}